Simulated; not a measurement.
{"formula": "Sr4SbAsI2", "space_group": "P2/m", "property": "spin–orbit splittings at the band edges", "method": {"name": "r²SCAN with spin–orbit coupling", "program": "dft", "known_error": "In our tests on 11 semiconductors with no atom heavier than tellurium, r²SCAN's split-off energies were typically 5% under the measured ones (in Carrier and Wei, arXiv:cond-mat/0403409), while its gaps are usually too narrow, and its spin splittings have had only one test against measurement (Sakano et al., arXiv:1205.3005)."}, "notes": ["The bands, and so the gap, were made self-consistent with spin–orbit coupling, with no atom moved.", "The crystal has an inversion, which with time reversal keeps every level twofold, so no band's spins are split.", "The remaining notes are on the crystal's structure and ground state.", "The gap in r²SCAN+rVV10 is typically 20 to 30% too narrow, by our tests."], "values": {"r²SCAN_gap_without_the_coupling_eV": 1.41, "r²SCAN_gap_with_the_coupling_eV": 1.33, "valence_top_at": "Γ", "conduction_bottom_at": "Γ", "valence_spin_splitting_meV": 0, "valence_spin_splitting_coefficient_α_eV_Å": 0, "conduction_spin_splitting_meV": 0, "conduction_spin_splitting_coefficient_α_eV_Å": 0}, "structure": {"cell": {"a": 8.167, "b": 4.705, "c": 8.244, "beta": 109.28}, "sites": [["Sr", "2m", 0.2744, 0, 0.796], ["Sr", "2n", 0.2466, 0.5, 0.208], ["Sb", "1a", 0, 0, 0], ["As", "1e", 0.5, 0.5, 0], ["I", "1f", 0, 0.5, 0.5], ["I", "1g", 0.5, 0, 0.5]], "relaxed_in": "r²SCAN+rVV10", "starting_structure": "a calculated one from the Alexandria database"}, "ground_state": {"method": "r²SCAN+rVV10", "program": "dft", "energy_above_hull_meV_per_atom": 13, "magnetic_order": "none"}, "notes_on_the_results": {"notes": ["Without the coupling, neither edge is a threefold level that lies clear of the other bands, so no split-off energy is given."]}, "run_times": {"this_property": ["r²SCAN single point, 2 runs (8 atoms): 11 s (32 k-points) and 20 s (120 k-points) on 4 vCPUs (Intel Xeon).", "r²SCAN single point with band energies, 2 runs (8 atoms, 32 k-points): 14 s (bands at 19 k-points) and 32 s (bands at 88 k-points) on 4 vCPUs (Intel Xeon).", "r²SCAN+SOC single point with band energies (8 atoms, 32 k-points, with a search for the band edges over many further k-points): 7 s on 16 vCPUs (AMD EPYC).", "Together these used 7.0 vCPU-minutes."]}}